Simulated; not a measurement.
{"formula": "Y3AmS6", "space_group": "P2_1/m", "property": "effective masses", "method": {"name": "r²SCAN without spin–orbit coupling or phonons, as the bare bands' conductivity masses, averaged over each edge's carriers at 300 K", "program": "The DFT code and BoltzTraP2 26.3.1", "known_error": "Our tests don't cover masses that fail their checks, or that are from a gap under 0.1 eV."}, "notes": ["Carrier masses, by BoltzTraP2 on the DFT code's bands in r²SCAN without spin–orbit coupling, whose gap is 0.07 eV. They are averaged over the carriers in all of a band edge's valleys at 300 K, with one relaxation time. Below, k is in the reciprocal axes of the conventional cell. The figures in these notes are only a guide, and aren't given as values.", "Values are capped at 50 mₑ. A heavier mass is only rough, and the interpolation's noise can make it far too light.", "In reality an actinide's 5f bands are much changed by spin–orbit coupling and by correlation, which are left out, so the figures for any edge that is made of them are only a rough guide.", "The remaining notes are on the crystal's structure and ground state.", "Nearly all the compounds of Am from which the hull is built are copies of like elements' compounds, so a missing competing phase is likelier than usual.", "A partly filled 5f shell has several states in r²SCAN, and a calculation can end in one that is up to 0.1 eV per atom above the lowest, with another gap and another ranking of the magnetic orders. In our tests against measurement, r²SCAN bound trivalent americium too weakly, by about 0.8 eV for each Am atom, and tetravalent by 0.4. So it can make americium divalent where it really isn't.", "The ground state's moments on americium are the spins alone, without the orbital moments that spin–orbit coupling brings. In trivalent americium, the usual kind, the orbital moment cancels the spin, so americium may really have no moment.", "r²SCAN puts the filled 5f levels of americium too high and the empty ones too low, so the real gap may be much wider than r²SCAN's.", "r²SCAN can choose the wrong magnetic order, or give one to a crystal that really has none."], "caution": "Some of these results are doubtful; see the notes after them.", "structure": {"cell": {"a": 11.097, "b": 3.98, "c": 11.282, "beta": 108.64}, "sites": [["Y", "2e", 0.0632, 0.25, 0.167], ["Y", "2e", 0.3402, 0.25, 0.9162], ["Y", "2e", 0.8205, 0.25, 0.4962], ["Am", "2e", 0.4518, 0.25, 0.3127], ["S", "2e", 0.0229, 0.25, 0.3879], ["S", "2e", 0.1027, 0.25, 0.9377], ["S", "2e", 0.3826, 0.25, 0.5398], ["S", "2e", 0.5816, 0.25, 0.9032], ["S", "2e", 0.6947, 0.25, 0.2486], ["S", "2e", 0.7598, 0.25, 0.7246]], "relaxed_in": "r²SCAN", "starting_structure": "a guess, made by putting other elements into another crystal's structure, with its cell estimated from like compounds, by learned potentials and a fit to DFT's volumes"}, "values": {"electron_mass_mₑ": null, "hole_mass_mₑ": null}, "ground_state": {"method": "r²SCAN", "program": "dft", "energy_above_hull_meV_per_atom": 16, "magnetic_order": "ferromagnetic", "kind_of_order_is_decided_in_this_method": false}, "notes_on_the_results": {"notes": ["Electrons, whose edge lies at a point near k = (0.5, 0.19, −0.5): 9.63 mₑ along b, 9.77 at 10° from [10−1] and 33.3 at 11° from [101], with a harmonic mean of 12.7. Their density-of-states mass, that of one band with both spins which would hold as many carriers as all their valleys do, is 6.24 mₑ. At the edge's own wavevector, the next band of its spin lies 0.08 eV higher. Among the states within 0.1 eV of the edge, that vertical distance falls to zero. The other spin's edge lies about 1.50 eV higher.", "Holes, whose edge lies at the zone-boundary point k = (0.5, 0, −0.5): 2.37 mₑ along b, 2.96 along c and 83 normal to the bc plane, with a harmonic mean of 3.89. Their density-of-states mass, that of one band with both spins which would hold as many carriers as all their valleys do, is 2.25 mₑ. At the edge's own wavevector, the next band of its spin lies 0.22 eV lower. Among the states within 0.1 eV of the edge, that vertical distance falls to about 0.07 eV. The other spin's edge lies about 0.18 eV lower.", "With a gap under 0.1 eV the masses are unsure, since a slight error in the levels could close it, or change a light mass greatly.", "The remaining notes are on the crystal's structure and ground state.", "The magnetic order is undecided, since the lowest states are too close to rank with confidence."]}, "run_times": {"this_property": ["r²SCAN single point with band energies, 6 runs (20 atoms, 320 k-points, spin-polarised): from 88 s (bands at 39 k-points) to 7.0 min (bands at 320 k-points) on 16 vCPUs, summing to 27 min.", "BoltzTraP2, band interpolation and Boltzmann transport (20 atoms, 10 bands, 304 irreducible k-points): 4 s on 4 vCPUs (Intel Xeon).", "Together these used 7.2 vCPU-hours."]}}